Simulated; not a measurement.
{"formula": "NaGaNb(PO4)3", "space_group": "R3c", "property": "band gap", "method": {"name": "HSE06, without phonons or spin–orbit coupling, but for the values that name the coupling", "program": "dft"}, "structure": {"cell": {"a": 8.578, "c": 21.887}, "sites": [["Na", "6a", 0, 0, 0.0019], ["Ga", "6a", 0, 0, 0.1423], ["Nb", "6a", 0, 0, 0.3543], ["P", "18b", 0.0103, 0.293, 0.2451], ["O", "18b", 0.0255, 0.1946, 0.9095], ["O", "18b", 0.0243, 0.2017, 0.1886], ["O", "18b", 0.1551, 0.4726, 0.9701], ["O", "18b", 0.1715, 0.4789, 0.251]], "relaxed_in": "r²SCAN", "starting_structure": "a calculated one from the Materials Project"}, "values": {"band_gap_eV": 4.27, "gap_type": "direct", "valence_top_at": "Γ", "conduction_bottom_at": "Γ", "least_direct_gap_eV": 4.27, "band_gap_with_spin_orbit_eV": 4.26}, "ground_state": {"method": "r²SCAN", "program": "dft", "energy_above_hull_meV_per_atom": 3, "band_gap_eV": 3.16, "magnetic_order": "none"}, "notes_on_the_results": {"notes": ["The gap with spin–orbit coupling is HSE06's, less the 0.01 eV that the coupling takes from the gap in r²SCAN on this structure."], "on_the_method": {"known_error": "In our tests on 35 oxides of early transition metals to which it gave over 4 eV, HSE06's gap was always wider than the measured one, mostly an edge of absorption, by 1.0 eV on average."}}, "run_times": {"this_property": ["HSE06 single point with band energies (36 atoms, 16 k-points, bands at 2 k-points): 95 s on 16 vCPUs (Intel Xeon).", "r²SCAN+SOC single point with band energies (36 atoms, 3×3×3 k-mesh, with a search for the band edges over many further k-points): 2.1 min on 16 vCPUs (Intel Xeon).", "Together these used 59 vCPU-minutes.", "Of these, the runs added for a study of the band edges with spin–orbit coupling (methods run: r²SCAN+SOC) used 33 vCPU-minutes.", "A calculation may also rest on runs that weren't added for it."]}}